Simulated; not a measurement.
{"formula": "Rb4Mg3Br10", "space_group": "I4/mmm", "property": "relaxed structure and formation energy", "method": {"name": "r²SCAN+rVV10", "program": "dft"}, "notes": ["A learned potential took the relaxation's first steps, and DFT finished it. No distortion of lower symmetry was looked for, except any that an order of spins or orbitals brings, so the crystal may be unstable against one.", "The hull is built from a list of measured and predicted phases of these elements, in the same method. Most of those were relaxed by a learned potential and then loosely by DFT, which in a few left the potential's cell as it was.", "A label such as Rb1 counts that element's sites, in the structure's order.", "The formation energy is relative to bcc Rb, hcp Mg and solid Br₂.", "Our list of phases has no other structure of this formula, so none was compared.", "The gap of a halide in r²SCAN+rVV10 is typically 25 to 35% too narrow, by our tests."], "structure": {"cell": {"a": 5.285, "c": 37.904}, "sites": [["Rb", "4e", 0, 0, 0.2998], ["Rb", "4e", 0, 0, 0.4318], ["Mg", "2a", 0, 0, 0], ["Mg", "4e", 0, 0, 0.1416], ["Br", "4c", 0, 0.5, 0], ["Br", "4e", 0, 0, 0.0699], ["Br", "4e", 0, 0, 0.2106], ["Br", "8g", 0, 0.5, 0.138]], "relaxed_in": "r²SCAN+rVV10", "before_relaxation": {"source": "a calculated one from the Alexandria database", "space_group": "I4/mmm", "cell": {"a": 5.399, "c": 38.619}, "sites": [["Rb", "4e", 0, 0, 0.2999], ["Rb", "4e", 0, 0, 0.4319], ["Mg", "2a", 0, 0, 0], ["Mg", "4e", 0, 0, 0.1412], ["Br", "4c", 0, 0.5, 0], ["Br", "4e", 0, 0, 0.0696], ["Br", "4e", 0, 0, 0.2094], ["Br", "8g", 0, 0.5, 0.1379]]}}, "values": {"formation_energy_eV_per_atom": -1.852, "energy_above_hull_meV_per_atom": 14, "cohesive_energy_eV_per_atom": 3.24, "band_gap_eV": 3.86, "gap_is_direct": false, "least_direct_gap_eV": 4.3, "density_g_per_cm3": 3.81, "volume_Å3_per_atom": 31.14, "magnetic_order": "none", "dimensions_of_bonding": 3, "is_polar": false, "nearest_neighbours_Å": {"Mg–Br": 2.61, "Rb–Br": 3.38}, "neighbours": {"Rb1": "9 Br (1 at 3.38, 4 at 3.54 and 4 at 3.76 Å)", "Rb2": "12 Br (4 at 3.70 and 8 at 3.74 Å) [RbBr₁₂ cuboctahedron]", "Mg1 and Mg2": "6 Br at 2.61 to 2.72 Å [MgBr₆ octahedron, angles 87 to 93°]", "Br1, Br2 and Br4": "2 Mg at 2.64 to 2.72 Å (174 to 180° apart) and 4 Rb at 3.54 to 3.74 Å", "Br3": "1 Mg at 2.61 Å and 5 Rb (1 at 3.38 and 4 at 3.76 Å)"}, "lowest_mixture_of_other_formulas": [{"formula": "RbMgBr3", "space_group": "P6_3/mmc", "share_of_atoms": 0.784, "formation_energy_eV_per_atom": -1.848, "structure_is_by_analogy": true}, {"formula": "Rb4MgBr6", "space_group": "R-3c", "share_of_atoms": 0.216, "formation_energy_eV_per_atom": -1.931, "structure_is_from": "Alexandria"}], "energy_above_that_mixture_meV_per_atom": 14}, "notes_on_the_results": {"notes": ["Through its 6 Br, Mg1 shares corners with 6 Mg (Mg–Br–Mg 180°). Through its 6 Br, Mg2 shares corners with 5 Mg (Mg–Br–Mg 174 to 180°). That count leaves out Rb.", "No moments survive from a start with parallel spins.", "The band gap is indirect, from the zone-boundary point k = (0.5, 0.5, 0.5) to Γ. The least direct gap lies at Γ. Here k is in the reciprocal axes of the conventional cell."], "on_the_method": {"known_error": "On compounds with a large volume per atom in our tests, it missed measured formation enthalpies by 0.06 eV per atom and volumes by 1.7% on average. Its competing phases and elements may have used any of our builds. Put on one zero, their energies agreed within 0.13 meV per atom in nine of ten, but about one magnetic run in fifty ended in another state."}}, "run_times": {"relaxation_and_ground_state": ["The learned potential PET-MAD, first guess at the structure, which DFT may not use (17 atoms): 11 s on 4 vCPUs (Intel Xeon).", "r²SCAN+rVV10 single point, 2 runs (17 atoms): 19 s (81 k-points) and 34 s (25 k-points, spin-polarised) on 4 vCPUs (Intel Xeon).", "r²SCAN+rVV10 relaxation (17 atoms, 25 k-points, 5 steps): 9 s on 16 vCPUs (Intel Xeon).", "r²SCAN+rVV10 single point with band energies (17 atoms, 25 k-points, bands at 30 k-points): 9 s on 16 vCPUs (Intel Xeon).", "r²SCAN+rVV10 single point with band energies (17 atoms, 25 k-points, bands at 12 k-points): 17 s on 4 vCPUs (Intel Xeon).", "Together these used 10 vCPU-minutes."]}}